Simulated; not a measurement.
{"formula": "CuAl2", "space_group": "I4/mcm", "property": "the elastic constants, and the bulk, shear and Young's moduli", "method": {"name": "small strains, starting from the crystal as relaxed in rev-vdW-DF2", "program": "VASP 6.6.1", "run_in": "rev-vdW-DF2", "as_run": ["VASP strained the relaxed crystal, in rev-vdW-DF2."], "in_general": "The cell is strained slightly along each independent direction, its atoms are relaxed, and the elastic constants are read from the stresses, in the ground state's own method and magnetic order. The moduli are Hill's means for a dense polycrystal at 0 K. They say how a perfect crystal gives at first, and nothing of when it yields or breaks. Our DFT code, VASP or ABINIT gives the forces and stresses, and our own scripts fit the constants to them. Outside our DFT code they also relax the atoms, and they correct VASP's stress for its cutoff."}, "notes": ["VASP strained the relaxed crystal, in rev-vdW-DF2."], "values": {"bulk_modulus_in_GPa": 99, "shear_modulus_in_GPa": 39, "Young's_modulus_in_GPa": 104}, "structure": {"cell": {"a": 6.065, "c": 4.824}, "sites": [["Cu", "4a", 0, 0, 0.25], ["Al", "8h", 0.1575, 0.6575, 0]], "relaxed_in": "rev-vdW-DF2", "starting_structure": "a measured one from the Crystallography Open Database"}, "notes_on_the_results": {"notes": ["Elastic constants in GPa (atoms relaxed under strains of about 2%, x along a and y in the plane of a and b): C₁₁ = 176, C₁₂ = 63.6, C₁₃ = 56.2, C₃₃ = 189, C₄₄ = 23.3, C₆₆ = 46.0.", "A polycrystal, by Hill's mean: bulk modulus 99.3 GPa, shear modulus 39.2 GPa, Young's modulus 104 GPa, Poisson's ratio 0.33."]}, "run_times": {"this_calculation": ["The learned potential PET-OMat, finite-difference Hessian to precondition DFT's relaxation, 4 runs (6 atoms): 12 to 14 s each on 4 vCPUs (AMD EPYC), summing to 52 s.", "VASP, rev-vdW-DF2 relaxation in a fixed cell for the elastic constants, 4 runs (6 atoms, 14×14×14 k-mesh, 3 steps): 3.7 to 8.6 min each on 16 vCPUs (AMD EPYC), summing to 23 min.", "Together these used 6.1 vCPU-hours."]}}